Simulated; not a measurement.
{"fragment": "CCHCH2CHCCHC", "formula": "C7H5", "face": "Pt(111)", "about": "Part of a network of reactions for the thermal atomic layer deposition of Pt on itself. The slab was cut from the crystal at rev-vdW-DF2's lattice (a = 3.954 Å), and is 6.8 Å thick, with its lowest 50% of atoms held. In rev-vdW-DF2's tests of this slab with Cl, CO and an adatom, a finer k-mesh than the energies' moved an energy of adsorption by up to 0.02 eV (1.5%), a wider cell (where the site was the same) by 0.03 eV (1.7%), and more held layers by 0.04 eV (2.7%), where the percentages are of those energies' mean size.", "method": "Plane-wave PAW DFT. rev-vdW-DF2 made the structures and vibrations, from starts that learned potentials proposed, and r²SCAN+rVV10, optB88-vdW and RPBE are single points on those structures. optB88-vdW is close kin to rev-vdW-DF2, so their agreement shows little, and RPBE has no dispersion, so it binds large fragments too weakly. A star marks what is adsorbed. Each fragment is alone in its cell on a clean face, where a film that grows is crowded and rough. Energies are electronic, with no zero-point energy unless they say so. The slab is Pt76, with its lowest 38 atoms held, in a cell of 1.29 nm² by 25 Å, with a dipole correction. Its k-mesh is 2×2 shifted for structures and 3×3 shifted for energies, which are extrapolated from a Gaussian smearing of 0.2 eV. Each energy had a search for lower electronic states. rev-vdW-DF2's also tested for a magnet, and the other methods have spin only where it found one. Free molecules and solids were relaxed in rev-vdW-DF2 too, in cells and meshes of their own, and each method has one cutoff for them and the slab. Atoms count as bonded within 1.22 times the sum of their covalent radii plus 0.1 Å, and hollows of different stacking aren't told apart. Wavenumbers are with the slab held still, so by the reduced mass the stretch of a bond to one of its atoms is too low, by up to about half where that atom is much the lighter.", "search": "The learned potential PET-MAD relaxed 112 starts, which were made by docking it at random sites. It then tried 96 changes to the lowest. Another learned potential relaxed 144 more starts. DFT relaxed 3 of the proposed structures.", "known_errors": ["Against 9 binding energies of H, O and small molecules on Ru, Rh and Ir, derived from measurements, the mean absolute error was 0.33 eV (29% of the mean size) in rev-vdW-DF2, 0.49 (43%) in r²SCAN+rVV10, 0.33 (29%) in optB88-vdW and 0.29 (25%) in RPBE. In rev-vdW-DF2, all of them were too strong. RPBE's error is mostly that of NH₃ and two alkanes, which it binds too weakly or not at all. In rev-vdW-DF2, 7 differences between them of over 0.2 eV (0.61 on average) were 25% off, and 100% had the right sign. So rev-vdW-DF2 missed our pass mark (0.2 eV and 25%, with differences under 50% off and 85% right in sign). Trends between faces are barely tested. No measured case had a halogen, a precursor or a large ligand, or was on Mo or a compound.", "A random 75 early fragments were searched again, about three times as hard and from another seed. In rev-vdW-DF2 that found a state over 0.1 eV lower (3% of a mean formation energy) in 6 of them, by at most 0.8 eV. The larger ones among them had had about 50 to 65 starts on PET-MAD, where later ones have 112."], "first_starts_that_became_something_else_on_PET-MAD": {"cyclo[C(CHC)CCHCH2CH]*": 6, "cyclo[CCCHCCHCH2CH]*": 4, "CHCCH2CHCCHC*": 3, "CHCCCHCH2CHC*": 1}, "formation_energy_eV": {"reaction": "7 CH4(g) → CCHCH2CHCCHC* + 11.5 H2(g)", "rev-vdW-DF2": 6.94, "r²SCAN+rVV10": 7.3, "optB88-vdW": 7.24, "RPBE": 9.65, "range": "2.71 eV, 35% of their mean size (0.36 eV without RPBE)", "signs": "agree"}, "in_rev-vdW-DF2": {"bonded": "C to 3 Pt (×2); C to 1 Pt (×3); C to 2 Pt", "bonds_to_the_slab_Å": {"C1–Pt(s)": [1.96, 1.97, 2.18], "C2–Pt(s)": [2.19], "C4–Pt(s)": [2.04, 2.25], "C5–Pt(s)": [2.13], "C10–Pt(s)": [2.2], "C12–Pt(s)": [1.96, 1.99, 2.12]}, "own_bonds_Å": {"C1–C2": 1.44, "C2–C4": 1.45, "C4–C5": 1.47, "C5–C7": 1.52, "C7–C10": 1.51, "C10–C12": 1.41}, "bader_charge_e": -0.38, "bader_charges_e": {"C1": -0.23, "C2": -0.03, "C4": -0.13, "C5": -0.03, "C7": 0.06, "C10": -0.03, "C12": -0.24}, "work_function_eV": {"clean": 5.95, "with_it": 4.94}, "d_band_centre_of_the_bonded_atoms_when_clean_eV": -2.18, "largest_move_of_a_slab_atom_Å": 0.24, "wavenumbers_cm-1": "200 217 297 336 348 375 396 435 443 470 486 557 599 658 737 834 839 859 886 966 995 1082 1116 1159 1180 1185 1261 1283 1336 1370 1405 2854 2959 2974 3034 3041", "poses_and_their_eV_above_it_on_the_structures_mesh": [["C to 3 Pt (×2); C to 1 Pt (×3); C to 2 Pt", 0.0], ["C to 3 Pt (×2); C to 1 Pt (×3)", 0.42], ["C to 3 Pt (×2); C to 1 Pt (×3); C to 2 Pt", 0.45]], "structure_Å": "C1 0.00 0.00 1.13; C2 -0.85 0.77 2.00; H3 -0.45 1.39 2.81; C4 -2.25 0.82 1.63; C5 -3.18 1.85 2.12; H6 -2.69 2.65 2.69; C7 -4.45 1.38 2.83; H8 -4.15 0.95 3.81; H9 -5.07 2.26 3.06; C10 -5.30 0.36 2.12; H11 -6.21 0.06 2.66; C12 -4.78 -0.54 1.16; Pt(s) 1.72 0.26 0.20; Pt(s) -0.93 1.59 -0.03; Pt(s) -0.54 -1.55 0.06; Pt(s) -3.04 -0.39 0.19; Pt(s) -3.54 2.58 0.15; Pt(s) -5.84 0.94 0.07; Pt(s) -5.45 -2.06 0.11"}, "run_times": ["a search for a fragment's poses with the learned potential PET-MAD (88 atoms): 626 s on 16 vCPUs (AMD EPYC).", "relaxations with a learned potential, and not DFT (88 atoms): 8 s on one shared H100.", "rev-vdW-DF2 relaxation of a slab, 4 runs (76 to 88 atoms): 85 to 135 s each on 16 vCPUs (AMD EPYC, Intel Xeon).", "rev-vdW-DF2 single point on a slab, with a search for lower electronic states, 3 runs (76 to 88 atoms): 26 to 507 s each on 16 vCPUs (AMD EPYC).", "r²SCAN+rVV10 single point on a slab, with a search for lower electronic states, 2 runs (76 to 88 atoms): 201 to 283 s each on 16 vCPUs (AMD EPYC).", "optB88-vdW single point on a slab, with a search for lower electronic states, 2 runs (76 to 88 atoms): 87 to 106 s each on 16 vCPUs (AMD EPYC).", "RPBE single point on a slab, with a search for lower electronic states, 2 runs (76 to 88 atoms): 77 to 88 s each on 16 vCPUs (AMD EPYC, Intel Xeon).", "rev-vdW-DF2 force constants of an adsorbate by finite differences in the DFT code, 2 runs (88 atoms): 1,078 to 1,603 s each on 16 vCPUs (Intel Xeon)."]}